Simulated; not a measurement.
{"material": "P4₂/n Zr₃Ge(100) on I4₁md NbAs(001)", "family": "joints between two conductors", "design": {"substrate": "NbAs", "film": "Zr3Ge", "fit": 1}, "method": "One abrupt interface between two stoichiometric slabs in vacuum, at 0 K, with the film strained to the substrate. Indices are on the axes of each space group's standard setting. Each crystal was relaxed beforehand in r²SCAN+rVV10 in VASP. The learned potential PET-MAD ranked its faces and endings, and with D3 chose the arrangement, and but for magnetic metals and some other magnets set the film's thinning and inner displacements and each slab's far face, which DFT holds as they are. On earlier builds of our DFT code (PAW, 480 eV, dipole correction), r²SCAN+rVV10 first relaxed up to 6 Å on each side of the interface, and the same atoms of each slab alone, for up to three pairs of endings. The reported pair is the one that then had the highest work of separation less the cost of its two cuts, which is the potential's less what the bare slabs gain in DFT. The (001) of NbAs is cut with its metal outermost. Wherever its bare slab's outer plane isn't yet wholly of As, the method starts that slab again with its outer bilayer slid and turned over, so that each Nb lies over an atom of As in the next bilayer, and each As over one of Nb. The film is then joined to the substrate again. PET-MAD, with D3, tries 48 placings of the two relaxed slabs as rigid bodies, though not with the film mirrored, which would differ here, and r²SCAN+rVV10 relaxes the best. That cell ends 0.50 J/m² below the first, so it's reported, and its positions from the learned potential are that placing's. In the reported joined cell, NbAs's outer plane is wholly of As. The other bare slab is the search's own, and may not be its lowest.", "check_against_measurements": {"summary": "The works were compared with published values for 30 pairs. The 6 pairs of solid elements, whose values rest on estimated surface energies, were 0.27 J/m² off (root mean square), but the 24 of a metal on a carbide, nitride or boride, mostly measured as liquid drops and then raised by 28% (the median by which the solid metals' calculated surface energies exceed their liquids' measured surface tensions), were 1.3 J/m² too high on average, and their differences hardly beat predicting none (1.15 against 1.26 J/m²). The work functions of 41 faces, nearly all of elements, were 0.31 eV off, and 0.11 eV too low on average. Works between other compounds, and the distance, are unchecked. About a fifth of the library was added after this comparison: most of its magnets, ordered alloys and semimetals, every crystal of over 24 atoms, and those with Pr, Nd or a noble gas.", "properties": {"work of separation": {"bar": "missed, with an error in a change of 1.18 J/m², against a bar of 0.45 and 1.44 for predicting no change", "least_change_taken_as_resolved": "1.45 J/m²"}, "contact potential": {"bar": "missed, with an error in a change of 0.41 eV, against a bar of 0.30 and 0.82 for predicting no change", "least_change_taken_as_resolved": "0.45 eV"}}}, "warnings": ["Only those faces of Zr₃Ge that have small cells were tried, so it may have one of lower energy.", "Nothing tests how far the two crystals would react in time, or whether this interface could be grown. Other faces, endings or oxygen contents can give very different values."], "caution": "Some of these results are doubtful; see the notes after them.", "substrate": {"formula": "NbAs", "space_group": "I4_1md", "lattice_lengths_A": [3.454, 3.454, 11.718], "face": "(001)", "cells_in_the_ending": 1, "outer_planes_before_relaxing": "Nb, As at 1.0 Å, Nb at 2.9 Å", "on_the_relaxed_bare_face": "each element's outermost atom lies at a depth of 0.0 Å for As and 1.0 Å for Nb", "bare_work_function_eV": 4.48}, "film": {"formula": "Zr3Ge", "space_group": "P4_2/n", "lattice_lengths_A": [11.079, 11.079, 5.46], "face": "(100)", "cells_in_the_ending": 1, "outer_planes_before_relaxing": "Zr₂, Zr at 0.6 Å, ZrGe at 1.2 Å, Zr at 1.5 Å", "on_the_relaxed_bare_face": "each element's outermost atom lies at a depth of 0.0 Å for Zr and 1.0 Å for Ge", "note": "The lattice lengths are the unstrained crystal's, and the bare levels the strained film's.", "bare_work_function_eV": 3.44}, "fit": "2 cells of Zr₃Ge(100) on 10 of NbAs(001), with [001] along [3-10], in 119.3 Å² and 176 atoms; the film is strained by +0.0% and −1.4% in the plane and +0.7% along its normal", "values": {"work_of_separation_J_per_m2": null, "shortest_distance_across_A": null, "contact_potential_eV": -1.04}, "standard_errors": {}, "definitions": {"work_of_separation_J_per_m2": "The energy to part the interface into two relaxed slabs, with the film still strained.", "shortest_distance_across_A": "The shortest distance between an atom of the substrate and one of the film.", "contact_potential_eV": "The film's work function less the substrate's, on the bare faces that join."}, "search": ["NbAs ends, before relaxing and in one cell of its face, in Nb, As at 1.0 Å, Nb at 2.9 Å", "Zr₃Ge ends, before relaxing and in one cell of its face, in Zr₂, Zr at 0.6 Å, ZrGe at 1.2 Å, Zr at 1.5 Å"], "other_endings": ["ranked 0.18 J/m² behind, before the first pair was started again, was the pair with Zr₃Ge ending in ZrGe, ZrGe at 0.8 Å, Zr₂ at 1.5 Å, Zr at 2.0 Å", "ranked 0.23 J/m² behind, before the first pair was started again, was the pair with Zr₃Ge ending in ZrGe, Zr₂ at 0.7 Å, Zr at 1.3 Å, ZrGe at 1.8 Å", "only the first pair of endings was started again, so the others' values aren't given"], "bonding": null, "structure": {"cell_A": [[3.454, 10.361, 0.0], [-10.361, 3.454, 0.0], [0.0, 0.0, 40.96]], "symbols": "As Nb As Nb As Nb As Nb As Nb As Nb As Nb As Nb As Nb As Nb As Nb As Nb As Nb As Nb As Nb As Nb As Nb As Nb As Nb As Nb As Nb As Nb As Nb As Nb As Nb As Nb As Nb As Nb As Nb As Nb As Nb As Nb As Nb As Nb As Nb As Nb As Nb As Nb As Nb As Nb Ge Zr Zr Ge Zr Zr Zr Zr Ge Zr Zr Ge Zr Zr Zr Zr Ge Zr Zr Ge Zr Zr Zr Zr Ge Zr Zr Ge Zr Zr Zr Zr Ge Zr Zr Ge Zr Zr Zr Zr Ge Zr Zr Ge Zr Zr Zr Zr Ge Zr Zr Ge Zr Zr Zr Zr Ge Zr Zr Ge Zr Zr Zr Zr Ge Zr Zr Ge Zr Zr Zr Zr Ge Zr Zr Ge Zr Zr Zr Zr Ge Zr Zr Ge Zr Zr Zr Zr Ge Zr Zr Ge Zr Zr Zr Zr", "substrate_atoms": 80, "positions_from_the_learned_potential_A": [[-5.18, 5.17, 6.81], [-6.91, 3.45, 7.73], [-6.91, 5.17, 9.73], [-5.18, 3.45, 10.7], [-6.91, 3.45, 12.63], [-5.18, 5.18, 13.59], [-5.18, 8.63, 16.39], [-6.91, 6.9, 15.38], [-5.18, 8.63, 6.81], [-6.91, 6.9, 7.73], [-6.91, 8.63, 9.73], [-5.18, 6.9, 10.7], [-6.91, 6.9, 12.63], [-5.18, 8.63, 13.59], [-1.73, 8.63, 16.39], [-6.91, 3.45, 15.38], [-5.18, 12.08, 6.81], [-6.91, 10.35, 7.73], [-6.91, 12.08, 9.73], [-5.18, 10.36, 10.7], [-6.91, 10.36, 12.63], [-5.18, 12.08, 13.59], [1.73, 8.63, 16.39], [-3.45, 6.9, 15.38], [-1.73, 5.17, 6.81], [-3.45, 3.45, 7.73], [-3.45, 5.17, 9.73], [-1.73, 3.45, 10.7], [-3.45, 3.45, 12.63], [-1.73, 5.18, 13.59], [-8.63, 5.18, 16.39], [-6.91, 10.36, 15.38], [-1.73, 8.63, 6.81], [-3.45, 6.9, 7.73], [-3.45, 8.63, 9.73], [-1.73, 6.9, 10.7], [-3.45, 6.9, 12.63], [-1.73, 8.63, 13.59], [-1.73, 12.08, 16.39], [-3.45, 10.36, 15.38], [-1.73, 12.08, 6.81], [-3.45, 10.35, 7.73], [-3.45, 12.08, 9.73], [-1.73, 10.36, 10.7], [-3.45, 10.36, 12.63], [-1.73, 12.08, 13.59], [-1.73, 5.18, 16.39], [0.0, 10.36, 15.39], [-8.64, 5.17, 6.81], [-6.91, 13.81, 7.73], [0.0, 1.72, 9.73], [-8.63, 3.45, 10.7], [-6.91, 13.81, 12.63], [-8.63, 5.18, 13.59], [-5.18, 5.18, 16.39], [0.0, 3.45, 15.39], [1.72, 5.17, 6.81], [0.0, 3.45, 7.73], [0.0, 5.17, 9.73], [-8.63, 6.9, 10.7], [0.0, 3.45, 12.63], [-8.63, 8.63, 13.59], [-8.63, 8.63, 16.39], [0.0, 6.9, 15.38], [1.72, 8.63, 6.81], [0.0, 6.9, 7.73], [0.0, 8.63, 9.73], [1.73, 6.9, 10.7], [0.0, 6.9, 12.63], [1.73, 8.63, 13.59], [-1.73, 1.72, 16.39], [-6.91, 13.81, 15.38], [-1.73, 1.72, 6.81], [0.0, 10.35, 7.73], [-3.45, 1.72, 9.73], [1.73, 10.36, 10.7], [0.0, 10.36, 12.63], [-1.73, 1.72, 13.59], [-5.18, 12.08, 16.39], [-3.45, 3.45, 15.39], [-7.27, 5.51, 34.15], [-8.8, 3.19, 34.01], [-1.43, 0.76, 33.5], [-1.25, 3.67, 33.45], [-5.7, 3.73, 32.8], [-1.26, 10.78, 32.51], [-9.3, 6.08, 32.41], [-4.36, 11.82, 31.8], [-10.0, 3.38, 31.58], [-2.82, 2.62, 31.45], [-0.61, 4.71, 30.68], [-5.51, 2.25, 30.52], [-7.69, 4.21, 30.32], [-4.53, 4.75, 29.84], [-0.45, 1.64, 29.47], [-8.02, 7.04, 29.2], [-2.25, 3.63, 28.74], [-3.77, 1.31, 28.56], [-6.67, 2.27, 27.98], [-6.49, 5.04, 27.81], [0.15, 4.28, 27.36], [-9.13, 4.49, 27.08], [-3.98, 4.58, 26.71], [-1.8, 2.21, 26.27], [-4.68, 1.99, 25.99], [-7.19, 6.88, 25.87], [-6.61, 3.89, 25.1], [2.97, 10.51, 24.98], [0.09, 10.29, 24.7], [0.54, 2.73, 24.26], [-2.94, 11.46, 23.89], [-3.58, 3.03, 23.62], [-7.3, 5.74, 23.15], [-8.85, 3.32, 23.01], [-1.4, 0.82, 22.39], [-1.19, 3.68, 22.23], [-5.77, 3.82, 21.7], [-1.3, 10.85, 21.52], [-9.25, 6.0, 21.13], [-4.37, 11.76, 20.58], [-9.99, 3.35, 20.47], [-2.85, 2.6, 20.27], [-0.68, 4.69, 19.51], [-5.48, 2.28, 19.29], [-7.63, 4.14, 19.14], [-4.36, 4.76, 18.86], [-0.42, 1.74, 18.53], [-8.32, 6.94, 18.29], [-5.54, 10.69, 34.15], [-7.08, 8.37, 34.01], [0.3, 5.94, 33.5], [0.48, 8.85, 33.45], [-3.97, 8.91, 32.8], [-2.99, 5.6, 32.51], [-7.58, 11.26, 32.41], [-6.08, 6.64, 31.8], [-8.27, 8.56, 31.58], [-1.1, 7.8, 31.45], [1.12, 9.89, 30.68], [-3.79, 7.43, 30.52], [-5.96, 9.39, 30.32], [-2.81, 9.93, 29.84], [1.28, 6.82, 29.47], [-6.29, 12.22, 29.2], [-0.53, 8.81, 28.74], [-2.04, 6.49, 28.56], [-4.94, 7.45, 27.98], [-4.77, 10.22, 27.81], [1.87, 9.46, 27.36], [-7.41, 9.67, 27.08], [-2.25, 9.76, 26.71], [-0.08, 7.39, 26.27], [-2.95, 7.17, 25.99], [-5.47, 12.06, 25.87], [-4.88, 9.08, 25.1], [1.24, 5.33, 24.98], [-1.63, 5.11, 24.7], [2.27, 7.91, 24.26], [-4.66, 6.28, 23.89], [-1.86, 8.21, 23.62], [-5.57, 10.92, 23.15], [-7.12, 8.5, 23.01], [0.32, 6.0, 22.39], [0.53, 8.86, 22.23], [-4.04, 9.0, 21.7], [-3.02, 5.67, 21.52], [-7.52, 11.19, 21.13], [-6.1, 6.58, 20.58], [-8.27, 8.53, 20.47], [-1.13, 7.78, 20.27], [1.04, 9.87, 19.51], [-3.76, 7.46, 19.29], [-5.91, 9.32, 19.14], [-2.63, 9.94, 18.86], [1.31, 6.92, 18.53], [-6.59, 12.12, 18.29]], "relaxed_positions_A": [[-5.18, 5.17, 6.81], [-6.91, 3.45, 7.73], [-6.91, 5.17, 9.73], [-5.18, 3.45, 10.7], [-6.91, 3.42, 12.62], [-5.18, 5.15, 13.58], [-5.26, 8.45, 16.38], [-6.98, 6.88, 15.23], [-5.18, 8.63, 6.81], [-6.91, 6.9, 7.73], [-6.91, 8.63, 9.73], [-5.18, 6.9, 10.7], [-6.91, 6.88, 12.6], [-5.19, 8.61, 13.58], [-1.68, 8.53, 16.56], [-6.92, 3.38, 15.29], [-5.18, 12.08, 6.81], [-6.91, 10.35, 7.73], [-6.91, 12.08, 9.73], [-5.18, 10.36, 10.7], [-6.92, 10.33, 12.66], [-5.2, 12.06, 13.54], [1.69, 8.74, 16.43], [-3.45, 6.85, 15.41], [-1.73, 5.17, 6.81], [-3.45, 3.45, 7.73], [-3.45, 5.17, 9.73], [-1.73, 3.45, 10.7], [-3.45, 3.42, 12.65], [-1.73, 5.15, 13.65], [-8.58, 5.09, 16.43], [-6.93, 10.36, 15.47], [-1.73, 8.63, 6.81], [-3.45, 6.9, 7.73], [-3.45, 8.63, 9.73], [-1.73, 6.9, 10.7], [-3.45, 6.89, 12.65], [-1.73, 8.6, 13.62], [-1.78, 12.11, 16.38], [-3.41, 10.16, 15.4], [-1.73, 12.08, 6.81], [-3.45, 10.35, 7.73], [-3.45, 12.08, 9.73], [-1.73, 10.36, 10.7], [-3.46, 10.33, 12.65], [-1.73, 12.05, 13.56], [-1.78, 5.12, 16.55], [-0.06, 10.37, 15.46], [-8.64, 5.17, 6.81], [-6.91, 13.81, 7.73], [0.0, 1.72, 9.73], [-8.63, 3.45, 10.7], [-6.92, 13.78, 12.64], [-8.66, 5.16, 13.58], [-5.31, 5.14, 16.4], [-0.06, 3.39, 15.48], [1.72, 5.17, 6.81], [0.0, 3.45, 7.73], [0.0, 5.17, 9.73], [-8.63, 6.9, 10.7], [-0.02, 3.43, 12.67], [-8.64, 8.6, 13.58], [-8.75, 8.65, 16.33], [-0.05, 6.92, 15.46], [1.72, 8.63, 6.81], [0.0, 6.9, 7.73], [0.0, 8.63, 9.73], [1.73, 6.9, 10.7], [-0.0, 6.88, 12.67], [1.73, 8.6, 13.63], [-1.9, 1.74, 16.58], [-6.96, 13.84, 15.39], [-1.73, 1.72, 6.81], [0.0, 10.35, 7.73], [-3.45, 1.72, 9.73], [1.73, 10.36, 10.7], [0.0, 10.32, 12.67], [-1.73, 1.69, 13.64], [-4.97, 11.92, 16.27], [-3.49, 3.43, 15.37], [-6.71, 5.86, 33.9], [-8.24, 3.54, 33.75], [-0.87, 1.11, 33.24], [-0.69, 4.02, 33.19], [-5.14, 4.08, 32.55], [-0.7, 11.13, 32.26], [-8.75, 6.43, 32.15], [-3.8, 12.17, 31.54], [-9.44, 3.73, 31.33], [-2.26, 2.97, 31.2], [-0.05, 5.06, 30.43], [-4.95, 2.6, 30.27], [-7.13, 4.57, 30.07], [-3.98, 5.1, 29.59], [0.11, 1.99, 29.22], [-7.46, 7.39, 28.94], [-1.69, 3.98, 28.48], [-3.21, 1.66, 28.31], [-6.11, 2.62, 27.73], [-5.93, 5.39, 27.56], [0.71, 4.64, 27.1], [-8.58, 4.85, 26.83], [-3.42, 4.94, 26.46], [-1.24, 2.56, 26.02], [-4.12, 2.34, 25.74], [-6.63, 7.23, 25.61], [-6.05, 4.25, 24.85], [3.53, 10.86, 24.73], [0.65, 10.64, 24.45], [1.1, 3.08, 24.01], [-2.38, 11.81, 23.63], [-3.02, 3.38, 23.36], [-6.74, 6.09, 22.92], [-8.28, 3.67, 22.83], [-0.86, 1.16, 22.08], [-0.6, 4.02, 21.94], [-5.25, 4.11, 21.57], [-0.71, 11.24, 21.3], [-8.63, 6.37, 20.88], [-3.78, 12.12, 20.49], [-9.28, 3.73, 20.3], [-2.36, 2.99, 20.12], [-0.2, 4.92, 18.84], [-4.92, 2.63, 19.22], [-6.99, 4.35, 18.65], [-3.71, 5.14, 18.49], [0.04, 1.97, 18.42], [-7.46, 7.23, 18.08], [-4.98, 11.04, 33.9], [-6.52, 8.72, 33.75], [0.86, 6.29, 33.24], [1.04, 9.21, 33.19], [-3.41, 9.26, 32.55], [-2.43, 5.95, 32.26], [-7.02, 11.61, 32.15], [-5.52, 6.99, 31.54], [-7.71, 8.91, 31.33], [-0.54, 8.15, 31.2], [1.68, 10.24, 30.43], [-3.23, 7.78, 30.27], [-5.4, 9.75, 30.07], [-2.25, 10.28, 29.59], [1.84, 7.17, 29.22], [-5.74, 12.57, 28.94], [0.03, 9.16, 28.48], [-1.48, 6.84, 28.31], [-4.38, 7.8, 27.73], [-4.21, 10.57, 27.56], [2.43, 9.82, 27.1], [-6.85, 10.03, 26.83], [-1.69, 10.12, 26.46], [0.48, 7.74, 26.02], [-2.39, 7.52, 25.74], [-4.91, 12.41, 25.61], [-4.32, 9.43, 24.85], [1.8, 5.68, 24.73], [-1.08, 5.46, 24.45], [2.82, 8.26, 24.01], [-4.11, 6.63, 23.63], [-1.3, 8.56, 23.36], [-5.01, 11.27, 22.92], [-6.56, 8.86, 22.82], [0.9, 6.33, 22.06], [1.06, 9.19, 21.9], [-3.51, 9.32, 21.51], [-2.39, 6.1, 21.3], [-6.96, 11.55, 20.89], [-5.45, 6.89, 20.5], [-7.52, 8.84, 20.26], [-0.67, 8.09, 19.96], [1.27, 10.25, 18.93], [-3.32, 7.83, 19.14], [-5.3, 9.85, 18.67], [-2.14, 10.38, 18.44], [1.79, 7.01, 18.41], [-6.45, 12.64, 18.15]], "largest_force_eV_per_A": 0.041}, "notes_on_the_results": {"warnings": ["The joined cell has rearranged, moving an atom of Nb in NbAs by 2.2 Å, and another search could end elsewhere.", "Alone, the slab of NbAs has rearranged, moving an atom of Nb by 2.1 Å, much as in the joined cell. Its bare levels are that slab's, and the work is measured against it.", "The new slab is one more start, and not a search of the face's reconstructions, and the second joined cell is one more placing. A lower joined cell would have a higher work, and could have another line-up and dipole. The comparison with measurements had each search's own bare slabs and joined cell, so it doesn't test a work that is found this way.", "The pairs of endings were ranked before this one was started again, and another could come first if it were too. The standard errors don't allow for that, or for a tie between endings."], "why_null": "Values of work_of_separation_J_per_m2, shortest_distance_across_A and bonding that aren't known to be sound are left out."}, "run_times": ["structure search with the learned potential PET-MAD and D3 (176 atoms): 636 s on 16 vCPUs (AMD EPYC).", "r²SCAN+rVV10 relaxation of a slab in our DFT code, 7 runs (80 to 176 atoms): 251 to 1,330 s each on 16 vCPUs (Intel Xeon).", "r²SCAN+rVV10 single point of a slab in our DFT code, 3 runs (176 atoms): 278 to 451 s each on 60 vCPUs (AMD EPYC, Intel Xeon).", "r²SCAN+rVV10 single point of a slab in our DFT code, 4 runs (80 to 96 atoms): 96 to 326 s each on 16 vCPUs (Intel Xeon).", "r²SCAN+rVV10 single point of a slab in our DFT code, 2 runs (176 atoms): 272 to 288 s each on 32 vCPUs (AMD EPYC).", "r²SCAN+rVV10 single point of a slab in our DFT code, 3 runs (80 to 96 atoms): 85 to 196 s each on 16 vCPUs (AMD EPYC, Intel Xeon).", "r²SCAN+rVV10 relaxation of a slab in our DFT code (80 atoms): 249 s on 8 vCPUs (Intel Xeon).", "search of a film's placings with the learned potential PET-MAD and D3 (176 atoms): 100 s on 16 vCPUs (AMD EPYC).", "r²SCAN+rVV10 relaxation of a slab in our DFT code (176 atoms): 890 s on 16 vCPUs (AMD EPYC)."]}